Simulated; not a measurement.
{"material": "amorphous Ge₃₀Sb₁₀Se₆₀", "nominal_atomic_percent": {"Ge": 30.0, "Sb": 10.0, "Se": 60.0}, "how_its_cells_were_made": "A learned potential (a NEP) cooled 6 melts of about 100 atoms (starting temperature 1200 K) at 0.7 K/ps, under 0.3 GPa, and another, PET-MAD, annealed them. VASP, in r²SCAN+rVV10 without spin, then relaxed each glass's atoms and volume at 0 K. The melts were cooled under a load, which was chosen to bring six trial glasses near their measured densities. So fast a quench leaves more disorder than a real glass has, and the composition may really crystallise or unmix.", "cell": "Number 4 of 6. One cell's values scatter about the glass's.", "atoms_in_the_cell": {"Ge": 30, "Sb": 10, "Se": 60}, "structure": {"method": "A learned potential's quench, last relaxed in r²SCAN+rVV10 by our DFT code.", "cubic_cell_side_angstrom": 14.241, "positions_angstrom": {"Ge": [[2.28, 1.73, 7.21], [3.3, 9.71, 8.44], [10.96, 1.02, 3.29], [10.6, 11.46, 12.63], [7.54, 6.58, 13.08], [14.24, 3.67, 1.01], [13.42, 1.47, 12.49], [11.64, 8.24, 4.35], [5.68, 13.23, 6.73], [3.81, 11.91, 11.08], [4.59, 11.08, 13.79], [3.08, 7.13, 0.93], [7.47, 3.54, 1.39], [8.31, 4.87, 9.15], [9.52, 13.62, 6.1], [0.33, 13.17, 2.89], [4.29, 4.52, 11.7], [6.89, 9.8, 5.36], [11.85, 12.65, 10.85], [1.02, 7.03, 8.36], [3.89, 7.67, 4.5], [11.53, 5.05, 6.2], [11.62, 13.89, 1.11], [8.21, 7.79, 5.98], [1.61, 7.0, 11.82], [6.38, 8.94, 1.97], [7.54, 8.46, 9.56], [12.04, 3.0, 9.35], [3.24, 0.19, 4.69], [7.27, 12.56, 12.02]], "Sb": [[6.79, 5.59, 6.18], [13.97, 9.94, 11.48], [4.63, 1.85, 0.49], [7.06, 1.25, 3.93], [8.63, 0.84, 9.78], [4.24, 4.2, 9.04], [0.87, 5.81, 4.12], [13.38, 11.49, 5.65], [12.9, 1.13, 7.64], [11.43, 5.27, 1.89]], "Se": [[8.91, 7.02, 11.25], [12.58, 7.41, 6.32], [6.06, 6.63, 8.47], [8.96, 4.3, 6.72], [8.64, 4.59, 13.84], [7.5, 0.81, 6.58], [9.9, 3.0, 10.49], [12.84, 7.43, 2.42], [8.73, 3.44, 3.38], [5.67, 13.26, 10.4], [0.92, 1.8, 14.11], [12.53, 10.8, 9.52], [5.8, 6.98, 3.2], [7.88, 8.54, 0.19], [2.08, 4.79, 12.59], [4.83, 9.86, 11.79], [11.41, 1.44, 13.68], [4.15, 9.77, 1.48], [9.43, 8.27, 7.94], [2.0, 0.6, 2.7], [6.52, 12.31, 0.05], [7.15, 1.21, 0.92], [1.4, 8.32, 13.76], [1.95, 4.67, 1.96], [13.69, 3.3, 11.03], [3.91, 2.32, 5.54], [13.97, 13.71, 11.31], [12.04, 5.22, 8.58], [10.83, 1.73, 6.23], [5.21, 6.5, 12.76], [12.94, 13.93, 4.48], [8.66, 10.73, 11.4], [0.34, 3.01, 6.72], [13.75, 7.39, 10.68], [6.53, 3.05, 9.14], [5.27, 2.46, 12.31], [12.01, 9.64, 13.19], [12.93, 3.38, 2.98], [11.45, 10.58, 4.15], [10.72, 13.65, 9.02], [3.07, 1.81, 9.41], [1.98, 13.68, 6.55], [8.72, 0.16, 12.23], [8.93, 13.68, 3.56], [1.25, 9.19, 7.19], [9.51, 7.29, 4.01], [3.1, 5.82, 5.7], [1.18, 11.29, 4.04], [2.83, 12.54, 13.18], [12.85, 5.06, 13.94], [7.44, 11.45, 6.93], [13.66, 12.63, 0.81], [7.5, 10.61, 3.19], [2.16, 11.66, 9.49], [3.06, 7.46, 9.97], [5.19, 4.08, 1.75], [5.12, 13.09, 4.17], [1.91, 8.07, 3.17], [4.47, 9.7, 5.53], [9.91, 12.3, 0.48]]}}, "density": {"method": "The volume that VASP's r²SCAN+rVV10 gave after the learned potential's quench.", "known_error": "It was about 4% under the measured density in 32 chalcogenide glasses and films.", "g_per_cm3": 4.68}, "thermal_conductivity": {"method": "Calculated by the harmonic theory of Allen and Feldman, in r²SCAN+rVV10 without spin, by our plane-wave PAW DFT code. That relaxed the cell's atoms again at its volume, to 0.003 eV/Å, and found its force constants by perturbation theory, at 300 eV and Γ. They were interpolated to 4×4×4 wavevectors, with the long-ranged forces of the Born charges. A mode's diffusivity sums its couplings to the others by the heat flux, and we gave that sum's delta function a Gaussian's standard deviation of 0.39 meV, which is four spacings of the lower half of the modes. The modes have Bose–Einstein statistics, and the structure is frozen at every temperature. Anharmonicity, the long free paths of sound waves, any electrons' heat and a film's interfaces are left out.", "known_error": "It usually reads low, and it failed its check on changes. For about 35 chalcogenide glasses and films at room temperature, it gave a median of about 0.75 of the measured value, and 0.6 to 1.15 for eight in ten. Most bulk selenides read about 0.7, as did Ge₂Sb₂Te₅, the best-measured film, while one laboratory's films and two Te-rich glasses mostly read high. It followed the changes among bulk Ge–Ga–Se glasses, but among like tellurides it did worse than assuming none. Other temperatures are unchecked, and many such glasses soften or crystallise below 600 K.", "at_300_k_w_per_m_k": 0.168, "along_x_y_and_z_at_300_k_w_per_m_k": [0.173, 0.156, 0.175], "by_temperature_w_per_m_k": {"100 K": 0.151, "150 K": 0.16, "200 K": 0.164, "250 K": 0.167, "300 K": 0.168, "400 K": 0.169, "500 K": 0.17, "600 K": 0.17}}, "dielectric_response": {"method": "Perturbation theory in r²SCAN+rVV10 by our DFT code, on one shifted k-point, with the ions' part from the harmonic modes at Γ. One soft mode can dominate that part in a cell.", "known_error": "These weren't checked against measurements, and defect levels in a quenched cell's gap can inflate them. In 99 chalcogenide cells the electronic constant was a median 6% above that of a method in VASP, and the static one 9%. In this cell, the program warned that the k-points may be too few for this response.", "electronic_dielectric_constant": 8.56, "static_dielectric_constant": 15.4, "mean_born_charges_e": {"Ge": 2.4, "Sb": 2.64, "Se": -1.64}}, "run_times": ["r²SCAN+rVV10 relaxation, perturbation theory with a field and Allen–Feldman sums in our DFT code (100 atoms): 1,330 s on 16 vCPUs (AMD EPYC)."]}